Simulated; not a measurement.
{"material": "amorphous ZrO₂", "defect": "Li in place of Zr", "method": "These results are calculated by density functional theory, in the hybrid HSE06 unless a key names another functional. The film is modelled by 6 periodic cells, with no surface, which were chosen from 12 for a low energy and a wide gap. First the learned potential PET-MAD-S 1.6 quenched them from the melt at about 70 K/ps, with springs to keep hot anions from pairing. r²SCAN then aged each by keeping whichever of over 100 local disturbances lowered it, and r²SCAN+rVV10 relaxed it to zero stress. Plain r²SCAN then relaxed its atoms once more. Each site is a random Zr atom of a cell. The film only relaxes about the defect, and isn't melted or annealed with it, so an impurity that was there during growth may be bonded otherwise. Our plane-wave PAW DFT code relaxed each charge at fixed volume and spin, first in r²SCAN (500 eV) from distorted starts and from the neighbouring charges' structures, and then in HSE06 (450 eV) from the best of those, at Γ. Spin–orbit coupling and zero-point motion are left out. Charged cells have Kumagai and Oba's correction, and vertical levels that of Gake et al., both in our own code, with the film's dielectric constants from perturbation theory in r²SCAN, at Γ in one to three of its cells.", "known_error": "In our tests, mostly on vacancies, H and main-group guests in oxides and nitrides, a site's thermodynamic level in HSE06 moved by 0.05 eV in VASP at the same structures (root mean square), by 0.2 in a cell four times as large, and by 0.2 with 60% more starts, which moved a mean of six sites by 0.1. Most hardly moved, and a few by 1 eV or more. Those starts moved HSE06's vertical levels by 0.4 eV, and formation energies in both HSE06 and r²SCAN by 0.2, apart from two sites in Si₃N₄. Where we compared them, HSE06's gaps of such cells lay from about 1.5 eV under measured ones (SiO₂ and AlN) to about 1 over (Nb₂O₅), so whether a level near an edge is in a real film's gap isn't settled.", "check_against_measurements": "In HSE06, eleven vertical levels in amorphous oxides were 0.9 eV from measured absorption, photoemission and detrapping energies (root mean square), which misses our bar of 0.6, though an absorption also has the attraction that these leave out. The error in a change was 1.2 eV, against 2.1 for predicting none. HSE06's thermodynamic levels in two silicate glasses failed against redox potentials in melts: under 80% of pairs were in order, and changes were worse than predicting none. A melt compensates each charge and these cells don't, and the errors follow the defect's charge, by about 1 eV for each unit.", "definitions": "A level is the Fermi level at which two relaxed charges are equal in energy, whatever barrier lies between them. A vertical level keeps the atoms of its first charge, and has no attraction between electron and hole. Each method's edges are its own highest filled and lowest empty levels of the same cell with nothing added. They can be tail states, and they and the film's own traps can lie on the miscoordinated atoms that a fast quench leaves. U is the level at which a charge gains an electron less that at which it loses one. It is given only at sites where every carrier is on or beside the defect, and the spin on the Li changes in both steps with no bond between anions made or broken, so its mean needn't be the difference of the mean levels. A carrier counts as spread if under about half of it lies in a sphere of 15 atoms' volume. So small a cell can't hold a shallow, hydrogen-like state. A state with no unpaired electron is spin-restricted. Each method has its own state of each charge, which is the lowest that it found, except that one with a spread carrier has to be 0.7 eV lower to count, and one with a carrier trapped elsewhere 0.5 eV. Charges that weren't tried can be lower, as the film itself can trap further carriers. A bond is any contact within 0.45 Å of the covalent radii's sum that no third atom bridges at over 80°. Formation energies have the Fermi level at the method's own valence edge, and exchange atoms with bcc Li and ω-Zr. They leave out what the glass itself gained, where undoing the defect shows a gain. If the Li held all the change, its formal valence would be the charge plus 4. An atom's spin or share is that in its Voronoi cell.", "charges_tried": ["−1", "−2", "−3"], "site": "3 of 6", "place_angstrom": [6.62, 9.15, 9.83], "bonds_of_the_Zr_that_was_there_in_r2scan": "O at 2.02, O at 2.06, O at 2.10, O at 2.12, O at 2.15, O at 2.30, O at 2.68 Å", "the_host_cells_atoms_by_number_of_bonds_in_r2scan": {"O": {"2": 2, "3": 44, "4": 26}, "Zr": {"5": 1, "6": 14, "7": 17, "8": 4}}, "structure_before_relaxing_made_from_the_r2scan_host": {"lattice_angstrom": [[10.934, -0.122, 0.162], [-0.114, 11.28, 0.072], [0.161, 0.07, 10.862]], "positions_angstrom": {"O1": [3.13, 9.31, 3.2], "O2": [2.6, 5.38, 9.8], "O3": [5.47, 4.79, 5.38], "O4": [10.8, 6.61, 10.31], "O5": [4.55, 7.03, 3.26], "O6": [2.62, 10.76, 8.12], "O7": [4.6, 0.75, 9.43], "O8": [3.43, 4.46, 2.07], "O9": [6.38, 7.21, 7.99], "O10": [10.29, 1.44, 11.53], "O11": [7.09, 6.42, 3.68], "O12": [6.81, 1.28, 4.74], "O13": [9.45, -0.11, 6.65], "O14": [0.7, 9.49, 3.93], "O15": [7.52, 9.7, 7.96], "O16": [8.4, 7.69, 9.93], "O17": [2.09, 2.19, 8.44], "O18": [2.09, 0.56, 2.9], "O19": [9.95, 2.79, 7.47], "O20": [8.09, 10.7, 4.19], "O21": [4.83, 9.09, 8.9], "O22": [7.8, 10.85, 10.19], "O23": [1.36, 7.56, 6.01], "O24": [4.35, 2.72, 0.36], "O25": [3.5, 4.63, 7.32], "O26": [9.49, 7.07, 3.08], "O27": [10.01, 9.75, 10.71], "O28": [7.24, 2.45, 10.12], "O29": [2.85, 8.97, 0.73], "O30": [9.56, 6.37, 6.43], "O31": [8.59, 5.69, 1.14], "O32": [11.3, 3.45, 9.98], "O33": [6.01, 9.33, 2.89], "O34": [0.92, 5.54, 1.14], "O35": [10.4, 11.09, 2.65], "O36": [4.42, 11.37, 4.52], "O37": [10.81, 5.21, 4.39], "O38": [1.76, 3.09, 3.58], "O39": [4.76, 0.81, 1.92], "O40": [8.69, 3.93, 5.16], "O41": [4.44, 7.04, 6.27], "O42": [0.84, 10.7, 6.16], "O43": [-0.87, 3.77, 2.12], "O44": [10.79, 1.36, 4.8], "O45": [3.03, 5.32, 4.55], "O46": [4.48, 3.01, 3.83], "O47": [6.97, 3.86, 3.37], "O48": [7.43, 1.69, 7.17], "O49": [7.08, 4.29, 7.31], "O50": [3.61, 6.7, 0.73], "O51": [1.58, 7.08, 3.39], "O52": [0.49, 8.33, 1.2], "O53": [8.52, -2.15, 1.88], "O54": [2.6, 1.38, 5.91], "O55": [9.32, 8.7, 5.12], "O56": [7.27, 0.68, 1.59], "O57": [3.28, 9.25, 5.98], "O58": [-0.09, 0.63, 8.6], "O59": [2.0, -0.06, 10.96], "O60": [5.85, 5.12, 1.22], "O61": [8.75, 4.98, 9.45], "O62": [4.89, 2.57, 6.55], "O63": [2.16, 8.43, 9.18], "O64": [5.61, 5.13, 9.49], "O65": [1.75, 2.48, 11.95], "O66": [5.15, 10.12, 0.27], "O67": [11.18, 5.35, 8.0], "O68": [6.61, 9.12, 5.47], "O69": [5.36, 10.92, 7.0], "O70": [6.27, 7.72, 11.27], "O71": [10.48, 8.63, 8.12], "O72": [1.26, 3.57, 6.27], "Zr73": [6.75, 3.14, 5.47], "Zr74": [9.7, 6.71, 8.46], "Zr75": [10.09, 10.6, 4.74], "Zr76": [8.11, 3.04, 8.47], "Zr77": [9.52, 7.8, 0.93], "Zr78": [0.22, 1.96, 2.57], "Zr79": [1.01, 1.56, 10.16], "Zr80": [1.61, 5.07, 3.0], "Zr81": [6.15, 0.06, 3.25], "Zr82": [8.96, -0.27, 1.03], "Zr83": [0.53, 1.47, 6.7], "Zr84": [10.26, 4.59, 0.39], "Zr85": [1.49, 9.95, 1.99], "Zr86": [1.77, 4.26, 8.33], "Zr87": [3.31, 3.48, 5.48], "Zr88": [4.24, 4.82, 10.97], "Zr89": [5.41, 5.53, 7.36], "Zr90": [6.99, 5.89, -0.26], "Zr91": [7.69, 8.39, 3.82], "Zr92": [8.64, 5.02, 3.35], "Zr93": [4.13, 0.97, 7.46], "Zr94": [3.44, 10.21, 9.93], "Zr95": [5.26, 5.06, 3.3], "Zr96": [5.36, 8.72, 6.94], "Zr97": [4.59, 8.38, 1.72], "Zr98": [3.38, 2.28, 2.22], "Zr99": [1.96, 7.23, 10.82], "Zr100": [10.34, 4.45, 6.24], "Zr101": [7.32, 11.15, 6.26], "Zr102": [2.62, 10.86, 4.73], "Zr103": [10.79, 7.36, 4.73], "Zr104": [9.37, 10.25, 8.75], "Zr105": [3.12, 7.51, 4.69], "Zr106": [1.57, 9.12, 7.35], "Zr107": [5.93, 1.19, 10.98], "Li108": [6.62, 9.15, 9.83]}}, "gap_in_hse06_ev": 5.15, "gap_in_r2scan_ev": 3.99, "levels": [{"charges": "−1/−2", "above_valence_edge_in_hse06_ev": 2.46, "below_conduction_edge_in_hse06_ev": 2.69, "above_valence_edge_in_r2scan_ev": 1.37, "notes_on_hse06": ["Here the spin changes on the atoms beside the Li, and hardly on the Li itself."]}, {"charges": "−2/−3", "above_valence_edge_in_hse06_ev": 1.2, "below_conduction_edge_in_hse06_ev": 3.95, "above_valence_edge_in_r2scan_ev": 0.59, "notes_on_hse06": ["Here the spin changes on the atoms beside the Li, and hardly on the Li itself."]}, {"charges": "−1/−3", "above_valence_edge_in_hse06_ev": 1.83, "below_conduction_edge_in_hse06_ev": 3.32, "above_valence_edge_in_r2scan_ev": 0.98}], "vertical_levels": [{"from_charge": "−2", "to_charge": "−3", "above_valence_edge_in_hse06_ev": 2.8, "below_conduction_edge_in_hse06_ev": 2.35}], "states_in_hse06": [{"charge": "−1", "unpaired_electrons": 0, "carriers": "on or beside the defect", "lowest_of_the_charges_tried_at_fermi_levels": "below 1.83 eV", "formation_energy_in_r2scan_ev": 9.5, "correction_included_in_hse06_ev": 0.34, "bonds_of_the_added_Li": "O at 1.98, O at 2.06, O at 2.08, O at 2.09, O at 2.22 Å", "new_bonds_between_anions": ["O66–O70 at 1.46 Å"], "other_minima": [{"uncorrected_energy_over_this_in_hse06_ev": 0.3, "unpaired_electrons": 0}, {"uncorrected_energy_over_this_in_hse06_ev": 1.4, "unpaired_electrons": 2}], "unpaired_electrons_tried_in_either_method": [0, 2], "starts": {"HSE06": 3, "r²SCAN": 24}, "largest_force_ev_per_angstrom": 0.033, "relaxed_positions_of_atoms_that_moved_over_0.15_angstrom": {"O7": [4.76, 0.68, 9.51], "O9": [6.51, 7.21, 7.67], "O10": [10.45, 1.44, 11.49], "O14": [0.59, 9.45, 3.83], "O15": [7.51, 9.87, 7.99], "O16": [8.23, 7.1, 9.99], "O17": [2.46, 2.28, 8.57], "O21": [4.77, 8.94, 8.89], "O22": [8.38, 12.04, 9.73], "O24": [4.34, 2.89, 0.36], "O27": [9.45, 9.65, 10.53], "O28": [7.06, 3.06, 10.3], "O31": [8.67, 5.48, 1.19], "O32": [11.52, 3.41, 9.96], "O36": [4.42, 11.43, 4.34], "O39": [4.84, 0.96, 1.82], "O43": [-0.72, 3.74, 2.16], "O49": [7.14, 4.14, 7.51], "O52": [0.3, 8.45, 1.06], "O56": [7.28, 0.65, 1.4], "O58": [0.18, 0.6, 8.45], "O60": [5.88, 5.3, 1.22], "O61": [9.07, 4.55, 9.57], "O64": [5.58, 5.36, 9.49], "O66": [5.14, 9.98, 0.45], "O70": [6.01, 8.78, 11.21], "Zr76": [8.27, 2.65, 8.61], "Zr77": [9.33, 7.7, 0.94], "Zr79": [1.19, 1.53, 10.06], "Zr82": [8.99, -0.2, 0.88], "Zr83": [0.51, 1.44, 6.55], "Zr84": [10.4, 4.5, 0.38], "Zr88": [4.24, 5.03, 11.0], "Zr90": [7.19, 5.16, -0.34], "Zr94": [3.55, 10.05, 9.88], "Zr97": [4.47, 8.41, 1.86], "Zr104": [9.25, 10.45, 8.63], "Zr107": [5.93, 1.49, 10.95], "Li108": [6.69, 8.37, 9.39]}}, {"charge": "−2", "unpaired_electrons": 1, "carriers": "on or beside the defect", "formation_energy_in_r2scan_ev": 10.87, "correction_included_in_hse06_ev": 0.79, "bonds_of_the_added_Li": "O at 1.97, O at 1.99, O at 2.13, O at 2.24, O at 2.38 Å", "atoms_with_most_spin": [{"atom": "O66", "spin": 0.74, "from_the_added_atom_angstrom": 2.2, "bonds": "Li at 2.24, Zr at 2.26, Zr at 2.26, Zr at 2.36 Å"}, {"atom": "O39", "spin": 0.14, "from_the_added_atom_angstrom": 4.4, "bonds": "Zr at 2.07, Zr at 2.09, Zr at 2.13 Å"}, {"atom": "O21", "spin": 0.11, "from_the_added_atom_angstrom": 2.0, "bonds": "Zr at 1.97, Li at 1.99, Zr at 2.05 Å"}], "unpaired_electrons_tried_in_either_method": [1], "starts": {"HSE06": 3, "r²SCAN": 13}, "largest_force_ev_per_angstrom": 0.035, "relaxed_positions_of_atoms_that_moved_over_0.15_angstrom": {"O9": [6.65, 6.99, 8.06], "O21": [4.97, 9.12, 9.14], "O22": [7.87, 11.05, 10.18], "O41": [4.55, 7.16, 6.47], "O57": [3.12, 9.28, 5.91], "O66": [5.03, 10.28, 0.45], "Zr90": [6.94, 6.09, -0.34], "Zr96": [5.77, 8.66, 7.32], "Li108": [6.72, 9.27, 10.08]}}, {"charge": "−3", "unpaired_electrons": 0, "lowest_of_the_charges_tried_at_fermi_levels": "above 1.83 eV", "formation_energy_in_r2scan_ev": 11.45, "correction_included_in_hse06_ev": 1.4, "bonds_of_the_added_Li": "O at 1.95, O at 1.98, O at 2.04, O at 2.12 Å", "other_minima": [{"uncorrected_energy_over_this_in_hse06_ev": 0.2, "unpaired_electrons": 0}], "unpaired_electrons_tried_in_either_method": [0], "starts": {"HSE06": 3, "r²SCAN": 9}, "largest_force_ev_per_angstrom": 0.011, "relaxed_positions_of_atoms_that_moved_over_0.15_angstrom": {"O9": [6.75, 6.94, 7.99], "O15": [7.64, 9.65, 7.83], "O16": [8.56, 7.63, 9.97], "O21": [4.89, 8.98, 8.99], "O22": [7.91, 10.99, 10.15], "O39": [4.77, 0.95, 2.01], "O41": [4.59, 7.14, 6.44], "O57": [3.12, 9.27, 5.88], "O66": [4.98, 10.28, 0.4], "O69": [5.48, 10.83, 7.04], "Zr90": [6.95, 6.1, -0.32], "Zr93": [4.21, 0.84, 7.35], "Zr96": [5.85, 8.62, 7.29], "Li108": [6.48, 9.42, 10.18]}}]}